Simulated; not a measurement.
{"material": "amorphous SiO₂/largely crystalline HfO₂ with an oxide layer of 50% Gd and 50% Sm", "family": "dipole layers between amorphous silica and largely crystalline hafnia", "design": {"dopant": "Sm", "codopant": "Gd", "share": 50}, "added_cations_1e14_per_cm2": {"Gd": 3.63, "Sm": 3.63}, "method": "Learned potentials made this structure. NEP89 quenched the two films, and PET-MAD relaxed them, and then, with every mass set to 25 u, melted the middle of the stack at 5000 K, held it at 3200 K for 4.5 ps, cooled it to 1400 K in 9 ps and then to 100 K, and relaxed it. r²SCAN in VASP at 420 eV (PAW, Γ point, dipole correction) then relaxed it for up to 12 steps, towards 0.12 eV/Å. Atoms tagged 0 stayed where the potentials put them, and those tagged 2 moved as one body. A threshold shift is the vacuum step of a blank, which is the same stack with a layer of HfO₂, less this stack's. The learned potential is poor for open 4f shells, so it melted Y in place of Gd, and only the DFT relaxation tells the two apart. There Gd is trivalent, with its 4f electrons held in the core, so their levels are left out of the gap. The learned potential is poor for open 4f shells, so it melted Y in place of Sm, and only the DFT relaxation tells the two apart. There Sm is trivalent, with its 4f electrons held in the core, so their levels are left out of the gap. Our DFT code has no PAW file of Eu, Gd or Yb with 4f in the core, so VASP calculated these cells. The undoped ones are our DFT code's.", "check_against_measurements": "This method missed its check: for six elements, differences between mean shifts were 0.32 V off, where 0.25 was allowed and predicting no change gives 0.44. That supports a large change's direction, and not its size. The other quantities are unchecked. Measured with Gd alone, in other stacks: about −0.35 V from a cap of unknown dose, though +0.11 V without the gate's silicon overlayer (Caraveo-Frescas et al., Applied Physics Letters, 2012). No measured shift was compared for Sm.", "limits": "There is no silicon channel, gate metal or fixed charge, and the layer was put at the interface by hand. The potentials have no explicit long-range electrostatics. PET-MAD's energies favour large dipoles more than r²SCAN's do, so it probably exaggerates differences between layers. The slab's free faces can set its gap. The melt's height is fixed by an assumed volume for each oxide, which the added thickness mostly repeats.", "note": "This is one small glass. Its step scatters from glass to glass by 0.6 to 1.2 V, depending on the layer, so only the mean of many is a prediction. A state's shares are of its weight inside VASP's PAW spheres, and another division would give other shares.", "caution": "Some of these results are doubtful; see the notes after them.", "zero_of_the_shifts": "The blank only adds HfO₂ to HfO₂, which should shift nothing, yet its vacuum step lies 0.26 ± 0.05 V from that of the stack with no layer, for an unknown cause. So the zero of these shifts is unsure by about that much, and those from the blank were mostly more negative than the measured ones.", "threshold_shift_of_all_cells_V": {"mean": -0.564, "standard_error": 0.083, "cells": 127, "mean_from_the_stack_with_no_layer": -0.296}, "r2SCAN": {"vacuum_step_hafnia_less_silica_eV": -0.847, "slab_gap_eV": 4.236, "highest_filled_state_shares": {"O": 0.9, "Si": 0.0, "Hf": 0.02, "Sm": 0.03, "Gd": 0.06}, "lowest_empty_state_shares": {"O": 0.15, "Si": 0.0, "Hf": 0.85, "Sm": 0.0, "Gd": 0.0}, "threshold_shift_V": -0.849, "largest_force_left_eV_per_angstrom": 1.271, "dopants": {"Gd": {"effective_coordination_number": 5.36, "oxygen_bond_angstrom": 2.311, "share_of_its_oxygens_on_Si": 0.36, "share_of_its_oxygens_on_Hf": 0.73}, "Sm": {"effective_coordination_number": 6.31, "oxygen_bond_angstrom": 2.37, "share_of_its_oxygens_on_Si": 0.42, "share_of_its_oxygens_on_Hf": 0.67}}, "Si_O_Si_bridges": 42, "oxygens_on_one_Si": 12, "O_O_bonds": 0}, "structure_from_the_learned_potentials": {"cell_angstrom": [10.5, 10.5, 29.0], "elements": "O O O O O Si Si O O O O O O O Si O O Si O O O Si Si Si Si O O Si O O O Si O Si O O O O O O O Si O O O Si O Si O O Si Si O O Si O Si O O Si Si O O O Si O Si O O Si O Si O O O O Hf Hf O Hf Hf O O O O O O O O Hf O O Hf Hf O Hf O Hf Hf O O O Hf O Hf Hf O Hf O Hf O O O O Hf O Hf Hf O Hf O Hf O Hf O O O O O O O O O O O O O O O Hf Hf Hf O O O O O O Sm Gd Sm O O O Gd O O O Sm Sm Gd O O Gd", "tags": "00010000110000011110000101110100111110010010011010111110110100111001111021121221221111122221212221111121122211212212122211121112221211222121211211111111111111111111", "positions_angstrom": [[8.595, 2.858, 5.078], [7.49, 2.323, 7.388], [4.572, 2.184, 7.672], [5.161, 2.521, 10.385], [8.938, 7.068, 8.329], [7.246, 3.088, 5.979], [4.482, 1.883, 6.083], [7.182, 4.684, 6.261], [7.423, 3.463, 11.309], [6.0, 0.343, 9.237], [0.291, 10.341, 7.742], [3.583, 8.041, 5.626], [9.866, 8.601, 6.036], [5.073, 6.066, 6.19], [10.054, 2.414, 5.68], [3.274, 6.708, 11.215], [8.09, 8.534, 13.132], [4.801, 1.5, 9.182], [2.722, 4.328, 12.296], [5.875, 2.416, 5.399], [7.478, 7.368, 6.228], [3.532, 6.531, 6.23], [8.811, 2.454, 8.31], [6.616, 9.269, 13.205], [6.568, 6.095, 6.764], [8.866, 3.815, 9.19], [3.421, 0.678, 9.58], [7.651, 0.37, 15.516], [2.935, 6.519, 7.75], [3.32, 4.591, 9.706], [10.207, 0.818, 5.342], [3.209, 9.513, 6.213], [5.215, 4.928, 11.458], [1.318, 8.171, 13.532], [2.789, 7.83, 14.093], [4.218, 9.404, 15.691], [8.982, 1.176, 9.237], [2.65, 5.409, 5.416], [6.499, 6.269, 8.385], [5.589, 3.03, 13.142], [4.184, 0.282, 5.838], [2.167, 3.931, 5.957], [1.271, 6.173, 9.615], [8.343, 9.506, 7.855], [10.048, 2.59, 7.29], [7.648, 6.916, 9.339], [6.642, 0.014, 14.28], [9.527, 10.202, 8.752], [9.832, 4.51, 11.658], [0.786, 3.398, 5.254], [3.618, 5.111, 11.234], [4.3, 8.005, 14.799], [9.804, 9.572, 10.207], [2.04, 8.786, 10.107], [1.853, 7.284, 10.695], [2.064, 4.099, 7.592], [3.27, 9.56, 9.394], [5.374, 8.314, 13.565], [1.741, 9.798, 5.618], [8.576, 4.371, 10.668], [8.673, 8.107, 7.06], [3.147, 9.31, 7.816], [0.922, 7.415, 12.048], [4.588, 8.878, 10.052], [6.058, 9.521, 10.211], [3.262, 2.797, 5.552], [2.335, 5.307, 8.662], [7.105, 8.317, 9.917], [6.423, 9.992, 11.732], [5.821, 3.398, 11.618], [0.979, 9.739, 13.336], [0.245, 10.005, 6.152], [3.915, 2.72, 23.856], [4.978, 2.639, 20.275], [7.51, 1.828, 16.138], [1.473, 2.719, 23.916], [8.887, 4.564, 19.762], [2.622, 4.468, 23.49], [9.123, 7.968, 21.902], [3.822, 0.874, 16.116], [0.034, 6.218, 22.392], [9.163, 9.723, 23.852], [4.624, 6.185, 20.078], [2.316, 7.817, 18.443], [10.15, 8.274, 18.156], [5.124, 9.812, 20.226], [0.83, 9.775, 16.299], [9.163, 2.723, 23.854], [6.721, 2.72, 23.909], [2.622, 0.968, 23.49], [6.402, 0.971, 22.091], [7.872, 6.47, 19.37], [7.868, 4.47, 23.483], [3.679, 4.232, 19.735], [1.473, 9.717, 23.915], [0.036, 2.72, 22.386], [9.125, 0.977, 21.898], [0.532, 0.949, 15.016], [3.737, 1.038, 19.719], [5.042, 0.86, 18.01], [0.01, 2.647, 15.981], [4.823, 4.189, 18.125], [2.622, 7.967, 23.492], [2.521, 0.9, 17.741], [3.874, 8.125, 19.694], [5.284, 6.221, 22.382], [6.398, 4.471, 22.092], [7.869, 7.969, 23.484], [7.864, 9.505, 19.765], [9.068, 0.848, 19.801], [3.875, 0.971, 21.904], [2.438, 1.466, 14.872], [6.722, 6.221, 23.907], [3.915, 9.723, 23.861], [1.206, 9.731, 18.361], [3.874, 7.974, 21.905], [6.396, 9.892, 18.472], [7.872, 0.971, 23.481], [1.15, 0.969, 22.1], [0.038, 9.718, 22.385], [7.42, 1.275, 18.784], [9.117, 7.951, 19.858], [9.858, 4.346, 18.014], [5.284, 2.72, 22.383], [10.352, 6.231, 20.188], [2.616, 9.845, 19.876], [2.441, 2.544, 19.872], [1.148, 4.471, 22.104], [1.475, 6.218, 23.922], [3.918, 6.221, 23.858], [9.949, 2.737, 20.183], [6.723, 9.721, 23.91], [10.391, 9.686, 20.289], [2.127, 4.7, 18.525], [9.12, 4.476, 21.899], [3.871, 4.474, 21.902], [9.163, 6.22, 23.863], [4.931, 2.547, 16.027], [1.15, 7.965, 22.103], [9.121, 4.478, 15.855], [5.284, 9.721, 22.386], [6.32, 2.714, 17.67], [7.2, 3.923, 19.162], [6.4, 7.971, 22.093], [10.444, 1.593, 13.122], [4.808, 6.584, 15.441], [9.547, 6.312, 16.467], [7.801, 5.148, 14.312], [5.708, 4.441, 14.792], [6.114, 5.937, 18.15], [9.174, 6.259, 13.102], [7.484, 9.674, 16.687], [8.081, 5.964, 10.592], [0.062, 7.57, 14.354], [9.636, 10.201, 12.263], [5.383, 8.111, 18.315], [9.121, 0.003, 14.895], [10.395, 4.834, 14.312], [0.937, 2.749, 18.197], [9.517, 8.507, 16.023], [0.755, 6.24, 18.051], [10.361, 0.805, 18.331], [7.058, 4.413, 16.637], [0.855, 3.556, 12.952]]}, "structure_after_r2SCAN": {"cell_angstrom": [10.5, 10.5, 29.0], "elements": "O O O O O Si Si O O O O O O O Si O O Si O O O Si Si Si Si O O Si O O O Si O Si O O O O O O O Si O O O Si O Si O O Si Si O O Si O Si O O Si Si O O O Si O Si O O Si O Si O O O O Hf Hf O Hf Hf O O O O O O O O Hf O O Hf Hf O Hf O Hf Hf O O O Hf O Hf Hf O Hf O Hf O O O O Hf O Hf Hf O Hf O Hf O Hf O O O O O O O O O O O O O O O Hf Hf Hf O O O O O O Sm Gd Sm O O O Gd O O O Sm Sm Gd O O Gd", "tags": "00010000110000011110000101110100111110010010011010111110110100111001111021121221221111122221212221111121122211212212122211121112221211222121211211111111111111111111", "positions_angstrom": [[8.595, 2.858, 5.078], [7.49, 2.323, 7.388], [4.572, 2.184, 7.672], [5.22, 2.532, 10.151], [8.938, 7.068, 8.329], [7.246, 3.088, 5.979], [4.482, 1.883, 6.083], [7.182, 4.684, 6.261], [7.454, 3.369, 11.167], [5.962, 0.249, 9.04], [0.291, 10.341, 7.742], [3.583, 8.041, 5.626], [9.866, 8.601, 6.036], [5.073, 6.066, 6.19], [10.054, 2.414, 5.68], [3.153, 6.674, 11.248], [7.715, 8.615, 13.217], [4.786, 1.42, 9.099], [2.854, 4.406, 12.546], [5.875, 2.416, 5.399], [7.478, 7.368, 6.228], [3.532, 6.531, 6.23], [8.811, 2.454, 8.31], [6.302, 9.434, 13.021], [6.568, 6.095, 6.764], [8.938, 3.815, 9.18], [3.433, 0.625, 9.611], [7.142, 0.782, 15.081], [2.935, 6.519, 7.75], [3.215, 4.554, 9.794], [10.207, 0.818, 5.342], [3.209, 9.513, 6.213], [5.197, 4.845, 11.47], [0.941, 8.287, 13.374], [2.486, 8.178, 13.737], [3.822, 9.728, 15.286], [8.966, 1.171, 9.27], [2.65, 5.409, 5.416], [6.499, 6.269, 8.385], [5.486, 2.644, 12.82], [4.184, 0.282, 5.838], [2.167, 3.931, 5.957], [1.229, 6.178, 9.56], [8.343, 9.506, 7.855], [10.048, 2.59, 7.29], [7.665, 6.873, 9.337], [6.11, 0.275, 13.928], [9.527, 10.202, 8.752], [9.853, 4.512, 11.697], [0.786, 3.398, 5.254], [3.582, 5.102, 11.296], [3.94, 8.313, 14.474], [9.776, 9.493, 10.143], [2.014, 8.766, 10.13], [1.733, 7.265, 10.699], [2.064, 4.099, 7.592], [3.246, 9.508, 9.403], [4.992, 8.534, 13.211], [1.741, 9.798, 5.618], [8.635, 4.346, 10.677], [8.673, 8.107, 7.06], [3.147, 9.31, 7.816], [0.694, 7.366, 11.974], [4.581, 8.809, 10.021], [6.046, 9.472, 10.056], [3.262, 2.797, 5.552], [2.335, 5.307, 8.662], [7.114, 8.279, 9.888], [6.491, 10.106, 11.506], [5.855, 3.289, 11.428], [0.232, 9.728, 13.084], [0.245, 10.005, 6.152], [3.231, 2.911, 23.186], [4.333, 2.874, 19.572], [7.101, 2.281, 15.652], [0.789, 2.91, 23.246], [8.322, 4.859, 19.095], [1.939, 4.66, 22.821], [8.439, 8.159, 21.232], [3.234, 1.115, 15.672], [-0.65, 6.409, 21.722], [8.48, 9.915, 23.182], [3.933, 6.404, 19.445], [1.712, 7.993, 17.732], [9.613, 8.29, 17.47], [4.459, 10.043, 19.613], [0.322, 9.927, 15.776], [8.479, 2.914, 23.184], [6.038, 2.912, 23.239], [1.938, 1.16, 22.82], [5.719, 1.162, 21.421], [7.295, 6.703, 18.571], [7.185, 4.661, 22.813], [2.972, 4.511, 19.069], [0.789, 9.908, 23.245], [-0.648, 2.911, 21.716], [8.441, 1.168, 21.228], [0.048, 0.981, 14.564], [3.051, 1.258, 19.117], [4.395, 1.12, 17.474], [-0.615, 2.655, 15.424], [4.148, 4.425, 17.494], [1.938, 8.158, 22.822], [1.879, 1.106, 17.208], [3.202, 8.314, 19.035], [4.6, 6.412, 21.712], [5.714, 4.662, 21.422], [7.185, 8.161, 22.814], [7.288, 9.663, 19.085], [8.415, 1.003, 19.148], [3.191, 1.162, 21.234], [1.889, 1.786, 14.379], [6.038, 6.412, 23.238], [3.232, 9.914, 23.192], [0.562, 9.834, 17.806], [3.19, 8.166, 21.235], [5.742, 10.129, 17.955], [7.188, 1.162, 22.812], [0.467, 1.161, 21.43], [-0.646, 9.909, 21.715], [6.731, 1.51, 18.285], [8.57, 8.062, 19.176], [9.255, 4.701, 17.283], [4.601, 2.911, 21.713], [9.685, 6.404, 19.631], [1.979, 10.017, 19.259], [1.808, 2.808, 19.301], [0.465, 4.662, 21.435], [0.791, 6.409, 23.252], [3.234, 6.412, 23.188], [9.29, 2.941, 19.48], [6.039, 9.912, 23.24], [9.778, 9.837, 19.62], [1.478, 4.992, 17.79], [8.436, 4.668, 21.229], [3.187, 4.666, 21.232], [8.48, 6.411, 23.193], [4.396, 2.69, 15.479], [0.467, 8.156, 21.433], [8.34, 4.286, 15.386], [4.6, 9.913, 21.716], [5.623, 2.993, 17.271], [6.623, 4.165, 18.575], [5.716, 8.163, 21.423], [10.214, 1.767, 12.654], [4.423, 6.971, 15.236], [8.255, 6.534, 15.482], [7.468, 4.675, 13.634], [5.134, 4.383, 14.119], [5.442, 6.239, 17.357], [8.906, 6.312, 13.135], [6.946, 10.113, 16.243], [8.064, 5.919, 10.583], [0.075, 7.502, 14.522], [9.063, 10.608, 11.868], [4.739, 8.397, 17.721], [8.559, 0.411, 14.361], [10.207, 5.008, 14.508], [0.294, 2.94, 17.609], [8.739, 8.73, 15.406], [0.251, 6.418, 16.61], [9.665, 0.905, 17.663], [6.338, 4.613, 16.068], [0.81, 3.637, 13.22]]}, "notes_on_the_results": {"known_limit": "Where our DFT code holds a lanthanide's 4f shell in the core, it uses pslibrary's PAW files with an added f projector. That projector was set by agreement with VASP, so a repeat in VASP isn't wholly independent. "}, "run_times": ["melt and quench of 2 cells with the learned potential PET-MAD, 64 runs (164 atoms): 3,923 to 6,856 s each on 4 vCPUs (AMD EPYC).", "r²SCAN relaxation in VASP, 127 runs (164 atoms): 1,276 to 7,498 s each on 16 vCPUs (AMD EPYC, Intel Xeon).", "HSE06 single point in VASP, 4 runs (164 atoms): 1,474 to 2,266 s each on 16 vCPUs (AMD EPYC)."]}